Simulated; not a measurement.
{"formula": "Mn4Se3S2", "space_group": "C2/m", "property": "relaxed structure and formation energy", "method": {"name": "r²SCAN", "program": "dft", "known_error": "On magnetic metals in our tests, it missed measured formation enthalpies by 0.08 eV per atom and volumes by 2% on average. Its competing phases and elements may have used any of our builds. Put on one zero, their energies agreed within 0.13 meV per atom in nine of ten, but about one magnetic run in fifty ended in another state."}, "notes": ["A learned potential took the relaxation's first steps, and DFT finished it. No distortion of lower symmetry was looked for, except any that an order of spins or orbitals brings, so the crystal may be unstable against one.", "The hull is built from a list of measured and predicted phases of these elements, in the same method. Most of those were relaxed by a learned potential and then loosely by DFT, which in a few left the potential's cell as it was.", "In our tests the cohesive energies of 22 transition metals missed by 0.4 eV per atom on average, and a compound carries its elements' errors in proportion.", "The states at the Fermi level are averaged over about 0.1 eV.", "A label such as Mn1 counts that element's sites, in the structure's order.", "Our list of phases has no other structure of this formula, so none was compared.", "Without a U, r²SCAN can turn an insulating sulfide or selenide with moments into a metal, as r²SCAN did GaV₄S₈ in our tests, though most such metals had no gap in HSE06 either.", "r²SCAN can give a metal moments that are too large, or that the real one lacks, and can choose the wrong order.", "r²SCAN's large moments on Mn made several metals' volumes over 5% too large in our tests."], "structure": {"cell": {"a": 12.383, "b": 3.712, "c": 9.163, "beta": 122.37}, "sites": [["Mn", "4i", 0.2061, 0, 0.324], ["Mn", "4i", 0.4021, 0, 0.1107], ["Se", "2a", 0, 0, 0], ["Se", "4i", 0.1994, 0, 0.7986], ["S", "4i", 0.3923, 0, 0.6144]], "relaxed_in": "r²SCAN", "before_relaxation": {"source": "a calculated one from the Alexandria database", "space_group": "C2/m", "cell": {"a": 12.41, "b": 3.705, "c": 9.192, "beta": 122.72}, "sites": [["Mn", "4i", 0.2083, 0, 0.3187], ["Mn", "4i", 0.4029, 0, 0.1085], ["Se", "2a", 0, 0, 0], ["Se", "4i", 0.1982, 0, 0.7982], ["S", "4i", 0.3893, 0, 0.6177]]}}, "values": {"formation_energy_eV_per_atom": -0.878, "energy_above_hull_meV_per_atom": 54, "cohesive_energy_eV_per_atom": 3.81, "band_gap_eV": 0.0, "states_at_fermi_level_per_eV_per_atom": 0.32, "unenhanced_sommerfeld_coefficient_mJ_per_K2_per_mol_of_atoms": 0.75, "density_g_per_cm3": 4.86, "volume_Å3_per_atom": 19.77, "magnetic_order": "antiferromagnetic", "kind_of_order_is_decided_in_this_method": true, "net_moment_μB_per_formula_unit": 0.0, "dimensions_of_bonding": 3, "is_polar": false, "nearest_neighbours_Å": {"Mn–S": 2.41, "Mn–Se": 2.61}, "neighbours": {"Mn1": "3 S (1 at 2.41 and 2 at 2.45 Å) and 3 Se (1 at 2.69 and 2 at 2.74 Å) [MnS₃Se₃ octahedron, angles 85 to 99°]", "Mn2": "1 S at 2.44 Å and 5 Se (3 at 2.61 and 2 at 2.69 Å) [MnSSe₅ octahedron, angles 87 to 95°]", "Se1": "6 Mn at 2.69 Å", "Se2": "5 Mn (3 at 2.61 and 2 at 2.74 Å)", "S": "4 Mn (1 at 2.41, 1 at 2.44 and 2 at 2.45 Å)"}, "shortest_distances_of_other_pairs_Å": {"Mn–Mn": 3.36}, "lowest_mixture_of_other_formulas": [{"formula": "MnS", "space_group": "F-43m", "share_of_atoms": 0.444, "formation_energy_eV_per_atom": -1.12, "structure_is_from": "the Materials Project"}, {"formula": "MnSe2", "space_group": "P-3m1", "share_of_atoms": 0.333, "formation_energy_eV_per_atom": -0.675, "structure_is_by_analogy": true}, {"formula": "MnSe", "space_group": "F-43m", "share_of_atoms": 0.222, "formation_energy_eV_per_atom": -0.94, "structure_is_from": "the Materials Project"}], "energy_above_that_mixture_meV_per_atom": 54}, "notes_on_the_results": {"notes": ["Through its 3 Se and 3 S, Mn1 shares edges with 9 Mn, and corners with 4 Mn (Mn–S/Se–Mn 172 to 180°). Through its 5 Se and 1 S, Mn2 shares edges with 10 Mn, and corners with 5 Mn (Mn–S/Se–Mn 172 to 180°).", "The formation energy is relative to antiferromagnetic δ-Mn (lower in r²SCAN than its usual form), trigonal Se and orthorhombic S₈.", "The MnS in the mixture lies 45 meV per atom below its usual form, which is in space group Fm-3m (COD 9008675).", "The MnSe₂ in the mixture lies 46 meV per atom below a measured form, which is in space group Pa-3 (COD 1010097).", "The MnSe in the mixture lies 40 meV per atom below its usual form, which is in space group Fm-3m (COD 1541251)."]}, "run_times": {"relaxation_and_ground_state": ["The learned potential PET-OMat, first guess at the structure, which DFT may not use (9 atoms): 9 s on 4 vCPUs (AMD EPYC).", "r²SCAN single point (9 atoms, 60 k-points, spin-polarised): 13 s on 4 vCPUs (AMD EPYC).", "r²SCAN single point, 31 runs (spin-polarised): from 7 s (9 atoms, 240 k-points, light settings) to 32 s (36 atoms, 96 k-points, light settings) on 16 vCPUs (AMD EPYC), summing to 7.4 min.", "r²SCAN relaxation, 4 runs (spin-polarised): from 19 s (9 atoms, 240 k-points, 6 steps) to 39 s (18 atoms, 100 k-points, 6 steps) on 16 vCPUs (AMD EPYC), summing to 2.0 min.", "r²SCAN single point with band energies (18 atoms, 270 k-points, bands at 195 k-points, spin-polarised): 44 s on 16 vCPUs (AMD EPYC).", "Together these used 2.7 vCPU-hours."]}}